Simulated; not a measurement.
{"formula": "CsKRhF6", "space_group": "P312", "property": "magnetic ground state among collinear orders", "method": {"name": "r²SCAN", "program": "dft", "known_error": "On insulators without a U in our tests, it told rightly whether a magnet has a net moment or is an antiferromagnet in 124 of 135, missed measured ordered moments by 0.4 μB on average, and gave an order to 9 of 22 that really have none. Its competing phases and elements may have used any of our builds. Put on one zero, their energies agreed within 0.13 meV per atom in nine of ten, but about one magnetic run in fifty ended in another state."}, "notes": ["The moments are spins alone, and a site's is that within a sphere whose radius is about 0.4 of its atom's shortest bond. That holds only a third to three quarters of a 4d or 5d ion's spin."], "caution": "Some of these results are doubtful; see the notes after them.", "structure": {"cell": {"a": 6.256, "c": 5.872}, "sites": [["Cs", "1a", 0, 0, 0], ["K", "1d", "1/3", "2/3", 0.5], ["Rh", "1f", "2/3", "1/3", 0.5], ["F", "6l", 0.4157, 0.081, 0.6878]], "relaxed_in": "r²SCAN", "starting_structure": "a calculated one from the Alexandria database"}, "values": {"magnetic_order": "ferromagnetic", "kind_of_order_is_decided_in_this_method": false, "net_moment_μB_per_formula_unit": 1.0, "magnetisation_T": 0.059, "site_moments_μB": {"Rh": 0.59, "F": 0.04}, "list_of_orders": [{"order": "spins opposed in all of the Rh–Rh pairs at 5.87 Å and 2/3 at 6.26 Å", "energy_meV_per_magnetic_atom": -0.2}, {"order": "spins opposed in all of the Rh–Rh pairs at 5.87 Å and none at 6.26 Å", "energy_meV_per_magnetic_atom": -0.2}, {"order": "spins opposed in none of the Rh–Rh pairs at 5.87 Å and 2/3 at 6.26 Å", "energy_meV_per_magnetic_atom": -0.1}, {"order": "parallel spins", "energy_meV_per_magnetic_atom": 0}]}, "ground_state": {"method": "r²SCAN", "program": "dft", "energy_above_hull_meV_per_atom": 54}, "notes_on_the_results": {"notes": ["By their coarse meshes of k-points, the list's energies can be several meV off.", "The lowest orders that were compared lie within 1 meV per magnetic atom of each other, so in this method the crystal would order only below about 10 K, if at all, unless other pairs of spins couple more strongly.", "The magnetic order is undecided, since the lowest states are too close to rank with confidence. One of them has opposed spins and no net moment, and the values are for another.", "No state is clearly lower than this one, of those found from five collinear starts. The list's distances and energies, per Rh, are from rougher runs with fewer k-points, on the structure relaxed from parallel spins. With the full k-points, and relaxed only where that promised a gain, the best other state lies 0.2 meV per Rh lower. That is so slight that parallel spins are shown by convention. The gap depends on the order: in r²SCAN and on the same k-points, another state, with opposed spins and no net moment, has a gap that is 0.07 eV wider. The list leaves out the state without moments, which lies at +327.", "Without a U, the gap in r²SCAN of a compound with moments on an open d shell can be several times too narrow.", "The ground state leaves out spin–orbit coupling, which is strong on Rh, and can change or remove the moments, and with them the order and any gap."]}}